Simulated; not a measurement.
{"formula": "Sc5Ge3S", "space_group": "P6_3/mcm", "property": "surface energy and work function", "of": {"face": "(1 1 -2 2)", "termination": "Ge, with 2 Sc at 0.12 Å beneath it as cut"}, "method": {"name": "r²SCAN on a slab", "program": "dft", "known_error": "In our r²SCAN tests, work functions were 0.2 eV too low on average and up to 0.7 (37 faces of 16 crystals), and five elements' mean surface energies within 21% of measurement; compounds' are untested."}, "notes": ["The slab was started in the crystal's magnetic order, and no other was tried at the face.", "The surface stress is rough: in our test on one face of a metal, it went from 0.8 to 1.9 N/m with the mesh and the thickness.", "The cut breaks 22.6 Sc–Sc (3.06 to 3.67 Å), 21.2 Sc–Ge (2.82 to 3.28 Å) and 4.2 Sc–S (2.54 Å) bonds per nm², for the two new faces together.", "The slab is bare and stoichiometric. A learned potential (PET-OMat) chose its cut and starting positions, from which r²SCAN relaxed it. A reconstruction may have been missed, and no other thickness was tried."], "structure": {"cell": {"a": 8.064, "c": 6.116}, "sites": [["Sc", "4d", "1/3", "2/3", 0], ["Sc", "6g", 0.2513, 0, 0.25], ["Ge", "6g", 0.6005, 0, 0.25], ["S", "2b", 0, 0, 0]], "relaxed_in": "r²SCAN", "starting_structure": "a guess, made by putting other elements into another crystal's structure, and relaxing or resizing it with learned potentials", "slab": {"atoms": 90, "thickness_A": 12.2, "surface_cell": {"a": 10.12, "b": 13.97, "gamma": 90.0}}}, "values": {"surface_energy_J_per_m2": 1.17, "work_function_eV": 3.72, "tensile_surface_stress_averaged_over_directions_N_per_m": 1.2, "outer_atoms_move_out_from_slab_middle_A": {"Ge": -0.31}}, "ground_state": {"method": "r²SCAN", "program": "dft", "energy_above_hull_meV_per_atom": 0, "magnetic_order": "none"}, "run_times": {"this_property": ["The learned potential PET-OMat, first guess at the structure, which DFT may not use (18 atoms): 10 s on 4 vCPUs (AMD EPYC).", "The learned potential PET-OMat, screening and relaxations of candidate slabs, 4 runs: from 62 s (at most 96 atoms, 1 face) to 3.1 min (at most 96 atoms, 11 faces) on 16 vCPUs (AMD EPYC), summing to 7.1 min.", "r²SCAN relaxation in a fixed cell, 5 runs (spin-polarised, cell with vacuum): from 60 s (36 atoms, 25 k-points, 4 steps) to 4.6 min (90 atoms, 12 k-points, 6 steps) on 16 vCPUs (AMD EPYC), summing to 13 min.", "r²SCAN single point, 9 runs (spin-polarised): from 47 s (18 atoms, 539 k-points) to 6.1 min (90 atoms, 24 k-points, cell with vacuum) on 16 vCPUs (AMD EPYC), summing to 28 min.", "Together these used 13 vCPU-hours.", "These runs were for 5 cuts of its faces together."]}}